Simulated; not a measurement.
{"formula": "CaPd2Si2", "space_group": "I4/mmm", "property": "shifts of the vibrations at Γ with pressure", "method": {"name": "harmonic modes at Γ, from force constants by perturbation theory in r²SCAN, in cells with 2% less and more volume, with the shape and atoms relaxed", "program": "The DFT code, with our own scripts for the modes and their slopes", "known_error": "In our only test on a metal, Sb, the slope was nearly twice the measured one, while in 14 insulators without moments, half of 62 measured slopes, all under 10 cm⁻¹ per GPa, were met within 0.4."}, "notes": ["A Grüneisen parameter is −d ln ν/d ln V, and a slope is that times the frequency over the bulk modulus, both at zero pressure and 0 K.", "In our tests, two codes' Grüneisen parameters differed by up to 0.15 for lines above 170 cm⁻¹, and mostly by up to 0.4 for those from 90 to 150, and none under 90 was compared. For a line near 90 cm⁻¹ that pressure softens fast, they were −5.9 and −4.4.", "In our tests on 20 non-magnetic metals in r²SCAN, 1.5 times the k-points along each axis changed the highest line's Grüneisen parameter by 3% or less in 18, and by 10 and 14% in the other two.", "The k-points can move a metal's low modes far: in our tests a denser mesh raised one by half in one metal, and made a large imaginary one real in another."], "caution": "Some of these results are doubtful; see the notes after them.", "values": {"highest_mode_slope_cm-1_per_GPa": 8.6, "highest_mode_gruneisen_parameter": 2.58, "least_gruneisen_parameter_of_modes_from_50_cm-1": 1.35, "modes": [{"frequency_cm-1": 111, "symmetry": "B1g", "allowed_in": "Raman", "gruneisen_parameter": 1.6, "slope_cm-1_per_GPa": 1.5, "kinetic_energy_and_motion": "Pd 100%"}, {"frequency_cm-1": 128, "symmetry": "Eg", "allowed_in": "Raman", "gruneisen_parameter": 2.5, "slope_cm-1_per_GPa": 2.8, "kinetic_energy_and_motion": "Pd 90%"}, {"frequency_cm-1": 163, "symmetry": "Eu", "allowed_in": "infrared", "gruneisen_parameter": 2.1, "slope_cm-1_per_GPa": 3.0, "kinetic_energy_and_motion": "Ca 78%, Pd 20%"}, {"frequency_cm-1": 192, "symmetry": "A2u", "allowed_in": "infrared", "gruneisen_parameter": 1.92, "slope_cm-1_per_GPa": 3.2, "kinetic_energy_and_motion": "Ca 86%"}, {"frequency_cm-1": 275, "symmetry": "A2u", "allowed_in": "infrared", "gruneisen_parameter": 1.47, "slope_cm-1_per_GPa": 3.5, "kinetic_energy_and_motion": "Si 81%, Pd 18%; stretches Pd–Si"}, {"frequency_cm-1": 291, "symmetry": "Eu", "allowed_in": "infrared", "gruneisen_parameter": 1.77, "slope_cm-1_per_GPa": 4.5, "kinetic_energy_and_motion": "Si 80%; stretches Pd–Si"}, {"frequency_cm-1": 296, "symmetry": "Eg", "allowed_in": "Raman", "gruneisen_parameter": 1.35, "slope_cm-1_per_GPa": 3.5, "kinetic_energy_and_motion": "Si 90%; stretches Pd–Si"}, {"frequency_cm-1": 383, "symmetry": "A1g", "allowed_in": "Raman", "gruneisen_parameter": 2.58, "slope_cm-1_per_GPa": 8.6, "kinetic_energy_and_motion": "Si 100%; stretches Si–Si and Pd–Si"}], "bulk_modulus_GPa": 114, "percent_change_of_axes_for_1_percent_of_volume": {"a": 0.39, "c": 0.22}}, "structure": {"cell": {"a": 4.189, "c": 9.893}, "sites": [["Ca", "2a", 0, 0, 0], ["Pd", "4d", 0, 0.5, 0.25], ["Si", "4e", 0, 0, 0.3792]], "relaxed_in": "r²SCAN", "starting_structure": "a calculated one from the Materials Project"}, "ground_state": {"method": "r²SCAN", "program": "dft", "energy_above_hull_meV_per_atom": 0, "magnetic_order": "none"}, "notes_on_the_results": {"notes": ["If it's really a metal, free electrons largely hide the infrared lines.", "A separate calculation of its harmonic spectrum, by frozen waves, found no imaginary mode at its own wavevectors."]}, "run_times": {"this_property": ["r²SCAN relaxation in a fixed cell, 4 runs (5 atoms, 1,125 k-points): from 4 s (1 step) to 9 s (3 steps) on 16 vCPUs (AMD EPYC), summing to 26 s.", "r²SCAN relaxation in a fixed cell (5 atoms, 1,125 k-points, 2 steps): 12 s on 4 vCPUs (AMD EPYC).", "r²SCAN DFPT Γ-point phonons with their ground state, 3 runs (5 atoms, 1,125 k-points): 83 to 93 s each on 16 vCPUs (AMD EPYC), summing to 4.5 min.", "Together these used 79 vCPU-minutes."]}}